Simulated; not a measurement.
{"formula": "Li2HgPdBr6", "space_group": "P1", "property": "electric field gradients and quadrupole couplings", "method": {"name": "r²SCAN+rVV10", "program": "dft", "known_error": "These runs use's own PAW data, which differ from the ground state's."}, "notes": ["The gradients are for atoms at rest. Vzz is the tensor's principal value of largest size. A coupling is the size of eQVzz/h, for the isotope's tabulated quadrupole moment Q (Stone, IAEA, INDC(NDS)-0833, 2021). A site's number counts its element's sites in the structure's order.", "Spin–orbit coupling is left out, which can move the gradients at and beside Hg. In our tests it moved some heavy elements' by next to nothing, and Bi's in Bi₂Se₃ by over half.", "We haven't compared a gradient at Hg with measurement, so the known error doesn't cover it.", "The remaining notes are on the crystal's structure and ground state.", "In our tests on compounds of Rh, Ir, Pd, Pt or Au with oxygen or a halogen, the gap in r²SCAN+rVV10 was typically 30 to 50% narrower than HSE06's, which may itself be too wide."], "caution": "Some of these results are doubtful; see the notes after them.", "values": {"sites": {"Li1": {"Vzz_1e21_V_per_m2": -0.052, "asymmetry": 0.82, "isotope": "7Li", "quadrupole_coupling_size_MHz": 0.05, "highest_NQR_line_MHz": 0.028}, "Li2": {"Vzz_1e21_V_per_m2": 0.045, "asymmetry": 0.69, "isotope": "7Li", "quadrupole_coupling_size_MHz": 0.043, "highest_NQR_line_MHz": 0.023}, "Hg": {"Vzz_1e21_V_per_m2": -41.0, "asymmetry": 0.07, "Vzz_axis": "towards a neighbouring Br", "isotope": "201Hg", "quadrupole_coupling_size_MHz": 383, "highest_NQR_line_MHz": 192}, "Pd": {"Vzz_1e21_V_per_m2": null}, "Br1": {"Vzz_1e21_V_per_m2": 40.0, "asymmetry": 0.36, "isotope": "79Br", "quadrupole_coupling_size_MHz": 298, "highest_NQR_line_MHz": 152}, "Br2": {"Vzz_1e21_V_per_m2": 35.0, "asymmetry": 0.52, "isotope": "79Br", "quadrupole_coupling_size_MHz": 261, "highest_NQR_line_MHz": 136}, "Br3": {"Vzz_1e21_V_per_m2": 34.2, "asymmetry": 0.24, "isotope": "79Br", "quadrupole_coupling_size_MHz": 255, "highest_NQR_line_MHz": 129}, "Br4": {"Vzz_1e21_V_per_m2": 44.6, "asymmetry": 0.3, "isotope": "79Br", "quadrupole_coupling_size_MHz": 333, "highest_NQR_line_MHz": 169}, "Br5": {"Vzz_1e21_V_per_m2": 37.8, "asymmetry": 0.34, "isotope": "79Br", "quadrupole_coupling_size_MHz": 282, "highest_NQR_line_MHz": 144}, "Br6": {"Vzz_1e21_V_per_m2": 32.6, "asymmetry": 0.23, "isotope": "79Br", "quadrupole_coupling_size_MHz": 243, "highest_NQR_line_MHz": 123}}}, "structure": {"cell": {"a": 6.543, "b": 7.152, "c": 6.806, "alpha": 70.81, "beta": 67.91, "gamma": 64.57}, "sites": [["Li", "1a", 0, 0, 0], ["Li", "1a", 0.4136, 0.4998, 0.5743], ["Hg", "1a", 0.2945, 0.0647, 0.3503], ["Pd", "1a", 0.7921, 0.5486, 0.8483], ["Br", "1a", 0.0805, 0.8239, 0.3963], ["Br", "1a", 0.1721, 0.3119, -0.0843], ["Br", "1a", 0.4132, 0.7724, 0.7647], ["Br", "1a", 0.5375, 0.2844, 0.2728], ["Br", "1a", 0.7433, 0.7733, 0.0807], ["Br", "1a", 0.833, 0.2986, 0.648]], "relaxed_in": "r²SCAN+rVV10", "starting_structure": "a calculated one from the Alexandria database"}, "ground_state": {"method": "r²SCAN+rVV10", "program": "dft", "energy_above_hull_meV_per_atom": 48, "magnetic_order": "none"}, "notes_on_the_results": {"notes": ["In 10²¹ V/m², Vzz comes out as −21.7 (asymmetry 0.01) at Pd. That isn't given as a value, since it's what is left of large parts that cancel, on which our codes have disagreed.", "Where the asymmetry is near 1, Vzz's sign and axis say little.", "The remaining notes are on the crystal's structure and ground state.", "The crystal's relaxation moved far from the starting structure."]}, "run_times": {"this_property": ["r²SCAN+rVV10 single point with electric field gradients (10 atoms, 150 k-points): 80 s on 4 vCPUs (Intel Xeon)."]}}